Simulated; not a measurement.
{"formula": "Ba3CrHf2O9", "space_group": "C2/m", "property": "Bader charges", "method": {"name": "r²SCAN+U (U = 1 eV on Cr), with Bader's analysis of the density", "program": "our DFT code", "known_error": "In our tests on over 100 crystals, our DFT code's and VASP's mean charges of an element differed by 0.01 e in the median, and by about 0.3 e at most, in perchlorates, where our DFT code's match a calculation with all the electrons."}, "notes": ["Sites are numbered by element in the order of the structure's list, and are given only where an element's atoms differ by 0.05 e or more.", "A Bader charge is not an oxidation state: in a salt it's usually smaller, and in an alloy it also counts how the atoms share the space.", "Our own script averages the atoms' charges, and gives any maximum of the density on a bond between two like atoms of a non-metal or metalloid to those atoms.", "The values leave out spin–orbit coupling.", "The remaining notes are on the crystal's structure and ground state.", "r²SCAN+U can choose the wrong magnetic order, or give one to a crystal that really has none.", "With a U, an order of the d orbitals can distort a crystal far more than it really does."], "values": {"mean_charges_e": {"Ba": 1.57, "Cr": 2.1, "Hf": 2.66, "O": -1.35}, "charges_of_unlike_sites_e": {"O1": -1.41, "O2": -1.4, "O3": -1.35, "O4": -1.31}, "mean_basin_volumes_Å3": {"Ba": 21.2, "Cr": 7.0, "Hf": 9.8, "O": 12.8}}, "structure": {"cell": {"a": 10.05, "b": 5.754, "c": 7.084, "beta": 90.65}, "sites": [["Ba", "2a", 0, 0, 0], ["Ba", "4i", 0.3328, 0, 0.6629], ["Cr", "2c", 0, 0, 0.5], ["Hf", "4i", 0.3329, 0, 0.1738], ["O", "2b", 0, 0.5, 0], ["O", "4e", 0.25, 0.25, 0], ["O", "4i", 0.1649, 0, 0.3397], ["O", "8j", 0.0779, 0.2379, 0.6578]], "relaxed_in": "r²SCAN+U (U = 1 eV on Cr)", "starting_structure": "a calculated one from the Alexandria database"}, "ground_state": {"method": "r²SCAN+U", "program": "our DFT code", "energy_above_hull_meV_per_atom": 40, "magnetic_order": "antiferromagnetic"}, "notes_on_the_results": {"notes": ["The remaining notes are on the crystal's structure and ground state.", "The crystal's relaxation began in space group P-3m1 with 15 atoms in the primitive cell, and didn't keep that symmetry.", "In our tests on oxides of tetravalent or pentavalent Cr, so narrow a gap in r²SCAN with a U was typically a quarter of HSE06's. So it may be several times too narrow, though the only one that we could set against measurement was too wide."]}, "run_times": {"this_property": ["Our DFT code, r²SCAN+U single point with Bader charges (30 atoms, 120 k-points, spin-polarised): 37 s on 16 vCPUs (AMD EPYC)."]}}